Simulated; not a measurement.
{"formula": "Mg3P2", "space_group": "P-3m1", "property": "elastic stiffness", "method": {"name": "r²SCAN, from the stresses under strains of about 1% with the atoms relaxed, at 0 K", "program": "dft", "known_error": "In our tests of r²SCAN on semiconductors and insulators without moments, the bulk modulus was typically 6% from the measured one (167 crystals), and the shear modulus 4%, mostly too high (57)."}, "notes": ["The constants are the independent ones, in Voigt's notation, with x along a and y in the plane of a and b.", "The first three moduli are a polycrystal's, as Hill's means of Reuss's and Voigt's bounds, and they give the sound speeds and the Debye temperature. The hydrostatic bulk modulus is a single crystal's, in the limit of zero pressure. The minimum conductivity is Cahill's estimate of what vibrations alone would carry in the same solid fully disordered, at high temperature, and isn't the crystal's.", "An elastically stable crystal can still have unstable vibrations.", "The remaining notes are on the crystal's structure and ground state.", "The gap in r²SCAN is typically 20 to 30% too narrow, by our tests."], "caution": "Some of these results are doubtful; see the notes after them.", "structure": {"cell": {"a": 4.143, "c": 6.539}, "sites": [["Mg", "1a", 0, 0, 0], ["Mg", "2d", "1/3", "2/3", 0.3554], ["P", "2d", "1/3", "2/3", 0.7645]], "relaxed_in": "r²SCAN", "starting_structure": "a calculated one from the Open Quantum Materials Database"}, "values": {"bulk_modulus_GPa": 65.7, "shear_modulus_GPa": 30.3, "young_modulus_GPa": 78.8, "poisson_ratio": 0.3, "elastically_stable": true, "elastic_constants_GPa": {"C11": 125, "C12": 56.4, "C13": 30.9, "C33": 111, "C44": 32.6, "C14": -19.3}, "density_g_per_cm3": 2.3, "hydrostatic_bulk_modulus_GPa": 65.1, "bulk_modulus_bounds_GPa": [65.1, 66.3], "shear_modulus_bounds_GPa": [24.7, 36.0], "universal_anisotropy_index": 2.3, "bulk_over_shear_modulus": 2.17, "young_moduli_along_x_y_z_GPa": [70.9, 70.9, 101], "linear_compressibilities_along_x_y_z_per_TPa": [4.41, 4.41, 6.55], "longitudinal_sound_speed_km_per_s": 6.79, "transverse_sound_speed_km_per_s": 3.63, "mean_sound_speed_km_per_s": 4.05, "debye_temperature_K": 449, "minimum_lattice_thermal_conductivity_W_per_m_K": 1.1}, "measured": ["Measured on Mg3P2 (Ia-3): density 2.055 g/cm³.", "Measured on Mg3P2 (anti-Mn2O3 type, Ia-3): density 2.06 g/cm³ (298 K)."], "ground_state": {"method": "r²SCAN", "program": "dft", "energy_above_hull_meV_per_atom": 38, "magnetic_order": "none"}, "notes_on_the_results": {"notes": ["The crystal is so anisotropic that its polycrystal's shear modulus, and what follows from that, is only a rough guide.", "The remaining notes are on the crystal's structure and ground state.", "The crystal lies 38 meV per atom above another structure of this formula, a measured one (COD 1011360) in space group Ia-3."]}, "run_times": {"this_property": ["r²SCAN relaxation in a fixed cell for the elastic constants, 4 runs (5 atoms, 240 k-points): from 10 s (3 steps) to 19 s (4 steps) on 4 vCPUs (Intel Xeon), summing to 58 s."]}}